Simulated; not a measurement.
{"what": "The least recoil energy that knocks F off a surface, as in sputtering and in the ion step of plasma atomic layer etching", "surface": "Si(111), with one H on each top Si atom, then modified (H replaced by F: 6 in the cell, or 5.2 per nm²)", "kick": "It's given to the F atom, along the outward normal.", "series": "Other records change the material, its ending, the modifier, its coverage, the kicked atoms or the angle.", "method": "Born–Oppenheimer molecular dynamics in plane-wave PAW DFT, with r²SCAN in VASP, a cutoff of 400 eV and no dipole correction. It has a shifted 2×2 mesh, Gaussian smearing of 0.08 eV, whose free energy it follows, and the PAW files F, H and Si.", "search": "The kicked atoms are given one common velocity, and the rest start still, at 0 K. Velocity Verlet moves them on VASP's forces, with no thermostat and a time step that keeps each move under about 0.1 Å. As bonds stretch, the electrons are solved again from spin-polarised starts, and a lower state is taken. A trial near the threshold then goes back to about where that state became the lower. The energy that it still gains is added to the outward motion of the kicked atoms and their ligands. A trial ends once the leading atom has turned back, or has come clear, with whatever it carries, by 2.5 Å more than the covalent radii's sum and at least 4 Å, or by 0.8 Å less once it's over the whole slab and pulled by under 0.2 eV/Å. One that does neither in 1.6 ps or 700 steps, or that nears the slab's next image, counts as not leaving. One that is clear counts as leaving if it has energy to spare. That is its kinetic energy along the normal, less the binding that remains and the numerical drift of the total energy, of which a hot molecule, or one with atoms that weren't kicked, is charged only its rise's share. The binding comes from the slab and the fragment calculated apart, each neutral and as it stands. Kicks are tried until one that takes it off and one that doesn't lie within 6%. That assumes that a stronger kick never does less, which can fail where the atom runs into others or can take them with it. Where that seemed likely, a weaker kick was tried too.", "limits": "This is one site and one direction, and counts only the first flight. What leaves is taken to be neutral, and the electrons stay in their lowest state that was found. Their total spin is free to change, which a real flight may be too quick for, and would then cost more. There are no vibrations, which would spread the threshold, and no spin–orbit coupling, which would lower it for a heavy open-shell atom. It isn't the ion energy at which sputtering begins, since an ion passes on only part of its energy, and that has to be turned outwards.", "check_against_measurements": "Three thresholds in r²SCAN were checked against electron-beam damage. A threshold's largest part is the energy to free an atom, which was checked by 24 elements' cohesive energies, without zero-point or spin–orbit terms. In r²SCAN those are a mean of 0.36 eV (6%) off, and the differences between elements 0.51 eV (25%), of which 94% have the right sign. The three thresholds meet the marks that were set beforehand, but those differences miss theirs, of 20%, so a comparison between elemental solids is rough. Its bonds to other elements weren't checked.", "slab": "F₆H₁₂Si₅₄, over 115 Å². The slab was cut from the bulk crystal, with 3 bilayers and an H-capped back. The lowest bilayer and its H are held. The modified layer is the lowest, in r²SCAN+rVV10 in our DFT code, of those that learned potentials proposed after 9,189 trial structures. A plasma leaves a layer that is less ordered, and often thicker. Its lattice is r²SCAN+rVV10's, from our DFT code. Its free atoms were relaxed in r²SCAN in VASP, to a largest force of 0.03 eV/Å.", "threshold_in_r²SCAN": {"eV": 6.59, "between_eV": [6.353, 6.702], "found": "where the spare energy vanishes, by interpolation", "the_F_leaves_just_above_it_as": "F", "ratio_to_the_frozen_removal_energy": 1.14}, "the_kicked_atoms": {"about": "In r²SCAN, before the kick. Bonds are judged by distance, up to 1.25 times the covalent radii's sum, but none is counted between a compound's cations, and only one for an H on a non-metal. Bader's charges scatter by about 0.1 e between like atoms, and divide a bond between the host's own atoms unreliably.", "kicked_mass_Da": 19.0, "depth_of_the_F_under_the_highest_atom_Å": 0.0, "bonds_to_the_rest_Å": {"F–Si": [1.62]}, "Bader_charges_e": {"the_kicked_F": -0.85, "mean_of_the_atoms_that_hold_it": {"Si": 0.71}}, "the_slab's_gap_on_these_k_points_eV": 1.39}, "frozen_removal_energy": {"about": "The energy to take the kicked atoms far away with every atom frozen, theirs and the slab's, as single points on the r²SCAN structure. The slab and the free atoms are each neutral, and each the lowest that a few starting spins led to. The other methods start from r²SCAN's electronic states, and only rVV10 has long-range dispersion. Nothing relaxes, so it's more than a desorption energy.", "eV": {"r²SCAN": 5.76, "r²SCAN+rVV10": 5.81, "PBEsol": 6.14, "RPBE": 5.54, "HSE06": 5.65}, "the_methods": "agree that it costs energy", "spread_eV": 0.59, "spread_%_of_r²SCAN's": 10.3, "moments_in_r²SCAN_μB": {"free F": 1, "the slab that is left": 1.0}}, "trials_in_r²SCAN": [{"kick_eV": 6.353, "outcome": "F comes clear, but would fall back", "after_fs": 86, "steps_calculated": 63, "highest_rise_Å": 2.9, "kinetic_energy_along_the_normal_eV": 0.23, "binding_that_remains_eV": 0.5, "spare_eV": -0.31, "gained_by_changes_of_spin_state_eV": 0.04, "drift_of_the_total_energy_%_of_the_kick": 0.5}, {"kick_eV": 6.702, "outcome": "F leaves", "after_fs": 74, "steps_calculated": 55, "highest_rise_Å": 3.06, "kinetic_energy_along_the_normal_eV": 0.64, "binding_that_remains_eV": 0.48, "spare_eV": 0.15, "gained_by_changes_of_spin_state_eV": 0.03, "drift_of_the_total_energy_%_of_the_kick": 0.2}, {"kick_eV": 8.368, "outcome": "F leaves", "after_fs": 44, "steps_calculated": 33, "highest_rise_Å": 2.82, "kinetic_energy_along_the_normal_eV": 2.62, "binding_that_remains_eV": 0.48, "spare_eV": 2.1, "gained_by_changes_of_spin_state_eV": 0.1, "drift_of_the_total_energy_%_of_the_kick": 0.5}], "the_slowest_flight_that_left": {"about": "In r²SCAN, after the kick of 6.702 eV. The rise, the kinetic energy and the pull are along the normal, for the centre of mass of the kicked atoms with any ligands that hung on them, less any that have broken away. Their moment is that within the PAW spheres, which hold only part of it.", "columns": ["fs", "rise_Å", "kinetic_energy_eV", "the_cell's_potential_energy_eV", "pull_back_eV_per_Å", "moment_μB"], "rows": [[6.86, 0.53, 4.98, 1.7, 4.1, 0.0], [15.21, 1.06, 3.06, 3.43, 3.05, 0.0], [24.21, 1.5, 1.88, 4.51, 2.29, 0.0], [37.71, 2.02, 1.15, 5.33, 1.0, 0.51], [54.21, 2.54, 0.81, 5.73, 0.37, 0.55], [72.21, 3.02, 0.65, 5.83, 0.26, 0.57]], "hardest_pull_eV_per_Å": 4.15, "at_a_rise_of_Å": 0.45, "as_F_comes_clear": {"angle_from_the_normal_deg": 0, "kinetic_energy_of_its_sideways_motion_eV": 0.0, "kinetic_energy_of_the_slab_eV": 0.24, "largest_move_of_an_atom_of_the_slab_Å": 0.47}}, "least_energy_of_a_particle_that_could_give_the_kick": {"about": "By the kinematics of one elastic head-on collision, from the r²SCAN threshold. They hold only for one direct hit from behind the atom, as by an electron that has crossed a thin foil, and aren't thresholds for a plasma's ions.", "an_ion_eV": {"He": 11.5, "Ne": 6.59, "Ar": 7.54, "Kr": 10.9, "Xe": 14.9}, "an_electron_keV": 54.2}, "tests_of_the_method": {"The frozen removal energy in r²SCAN on a Γ-centred 3×3 mesh": {"eV": 5.76, "difference_eV": 0.0, "difference_%": 0.0}, "The frozen removal energy in r²SCAN with harder or semicore PAW files at 600 eV": {"eV": 5.77, "difference_eV": 0.01, "difference_%": 0.1}}, "structure": {"about": "In Å, with atoms counted from 0.", "cell": [[11.531, 0.0, 0.0], [-5.766, 9.986, 0.0], [0.0, 0.0, 24.1]], "symbols": ["Si", "Si", "Si", "Si", "Si", "Si", "Si", "Si", "Si", "Si", "Si", "Si", "Si", "Si", "Si", "Si", "Si", "Si", "H", "H", "H", "H", "H", "H", "H", "H", "H", "Si", "Si", "Si", "Si", "Si", "Si", "Si", "Si", "Si", "Si", "Si", "Si", "Si", "Si", "Si", "Si", "Si", "Si", "Si", "Si", "Si", "Si", "Si", "Si", "Si", "Si", "Si", "Si", "Si", "Si", "Si", "Si", "Si", "Si", "Si", "Si", "F", "H", "H", "F", "F", "F", "H", "F", "F"], "positions": [[1.922, 7.767, 3.496], [5.766, 1.11, 3.496], [3.844, 4.438, 3.496], [5.766, 7.767, 3.496], [9.609, 1.11, 3.496], [7.687, 4.438, 3.496], [-1.922, 7.767, 3.496], [1.922, 1.11, 3.496], [0.0, 4.438, 3.496], [0.0, 6.658, 4.28], [3.844, 0.0, 4.28], [1.922, 3.329, 4.28], [3.844, 6.658, 4.28], [7.687, 0.0, 4.28], [5.766, 3.329, 4.28], [-3.844, 6.658, 4.28], [0.0, 0.0, 4.28], [-1.922, 3.329, 4.28], [1.922, 7.767, 2.0], [5.766, 1.11, 2.0], [3.844, 4.438, 2.0], [5.766, 7.767, 2.0], [9.609, 1.11, 2.0], [7.687, 4.438, 2.0], [-1.922, 7.767, 2.0], [1.922, 1.11, 2.0], [0.0, 4.438, 2.0], [3.843, 6.659, 6.628], [7.687, 0.001, 6.628], [5.765, 3.33, 6.628], [-3.845, 6.658, 6.628], [-5.766, 9.988, 6.628], [-1.923, 3.33, 6.628], [-0.001, 6.659, 6.628], [3.843, 0.001, 6.628], [1.921, 3.33, 6.628], [1.922, 5.548, 7.413], [-0.001, 8.878, 7.413], [3.844, 2.221, 7.413], [5.764, 5.549, 7.414], [3.844, 8.878, 7.414], [7.687, 2.219, 7.413], [-1.921, 5.549, 7.413], [-3.844, 8.877, 7.413], [-0.001, 2.22, 7.414], [5.774, 5.544, 9.768], [3.833, 8.872, 9.767], [7.687, 2.231, 9.768], [-1.932, 5.543, 9.766], [-3.845, 8.888, 9.767], [0.008, 2.215, 9.767], [1.921, 5.559, 9.767], [0.008, 8.872, 9.767], [3.833, 2.215, 9.768], [3.843, 4.439, 10.51], [1.922, 7.768, 10.553], [5.765, 1.11, 10.51], [7.688, 4.439, 10.552], [5.765, 7.768, 10.51], [9.609, 1.11, 10.51], [0.0, 4.439, 10.509], [-1.922, 7.768, 10.509], [1.922, 1.11, 10.552], [-1.923, 7.77, 12.127], [1.922, 7.768, 12.041], [7.687, 4.439, 12.041], [9.609, 1.112, 12.128], [5.765, 1.109, 12.127], [3.843, 4.441, 12.128], [1.922, 1.11, 12.04], [-0.001, 4.437, 12.126], [-5.766, 7.766, 12.127]], "held_atoms": [0, 1, 2, 3, 4, 5, 6, 7, 8, 9, 10, 11, 12, 13, 14, 15, 16, 17, 18, 19, 20, 21, 22, 23, 24, 25, 26], "kicked_atoms": [63], "direction_of_the_kick": [0, 0, 1], "moves_of_over_0.2_Å_by_the_end_of_the_trial_at_6.702_eV": {"Si 48": [0.0, 0.14, 0.21], "Si 49": [0.12, -0.07, 0.21], "Si 52": [-0.11, -0.07, 0.21], "Si 61": [0.0, 0.0, 0.47], "F 63": [0.0, -0.01, 3.06]}}, "run_times": ["r²SCAN relaxation in VASP (72 atoms): 320 s on 32 vCPUs (AMD EPYC).", "single point in VASP (r²SCAN), 9 runs (71 to 72 atoms): 69 to 488 s each on 32 vCPUs (AMD EPYC, Intel Xeon).", "single points of a free atom or molecule in VASP, in several spin states (r²SCAN), 2 runs (1 atoms): 45 to 84 s each on 16 vCPUs (AMD EPYC).", "a leg of a r²SCAN trajectory in VASP, 7 runs (72 atoms): 2,291 to 4,691 s each on 32 vCPUs (AMD EPYC, Intel Xeon).", "single points in VASP (r²SCAN, r²SCAN+rVV10, PBEsol, RPBE), 2 runs (71 to 72 atoms): 228 to 285 s each on 32 vCPUs (AMD EPYC).", "single points of a free atom or molecule in VASP, in several spin states (r²SCAN, r²SCAN+rVV10, PBEsol, RPBE) (1 atoms): 59 s on 16 vCPUs (AMD EPYC).", "r²SCAN single point in VASP, with Bader's charges by critic2 (72 atoms): 79 s on 32 vCPUs (Intel Xeon).", "single points in VASP (r²SCAN, HSE06), 2 runs (71 to 72 atoms): 786 to 1,434 s each on 32 vCPUs (AMD EPYC).", "single points of a free atom or molecule in VASP, in several spin states (r²SCAN, HSE06) (1 atoms): 47 s on 16 vCPUs (AMD EPYC)."]}